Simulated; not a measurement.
{"formula": "BeI2", "space_group": "Ibam", "property": "Seebeck coefficient against doping and temperature", "of": {"carriers": "electrons"}, "method": {"name": "Boltzmann equation at a constant relaxation time, on r²SCAN's bands with spin–orbit coupling and without rVV10", "program": "The DFT code and BoltzTraP2 26.3.1", "known_error": "In our only tests with gaps over 1 eV in r²SCAN, on three oxides and TiCoSb, whose gaps reach 2.2 eV, it fell short of all 14 measured coefficients, typically by a third."}, "notes": ["BoltzTraP2 interpolated the bands from 172 k-points that symmetry leaves distinct, and misses further points near the edges by about 1 meV.", "Each mass is that of one parabolic band with as many electrons and the same conductivity or Seebeck coefficient.", "The values without an axis are for grains of all orientations side by side.", "While one sign of carrier conducts, the coefficient depends on how the relaxation time changes with energy, and not on its length. The second set of values has scattering in proportion to the density of states, which in doped crystals missed measurements by more, nearly always falling short, and sometimes had the wrong sign.", "The highest power factor is sought among the dopings of 10¹⁷ to 10²¹ per cm³ that give the coefficient the carriers' own sign, and leave the Fermi level within 0.5 eV of the gap.", "Doping only moves the Fermi level in the static crystal's bands, which is crude at 10²¹ per cm³. Phonon drag and polarons are left out, and whether the crystal can be so doped or so heated isn't calculated.", "The remaining notes are on the crystal's structure and ground state.", "A real form can lie above another if it is made at high pressure or temperature. DFT can also misrank two forms, as r²SCAN puts rutile above anatase, and hcp Co above bcc.", "The gap of a halide in r²SCAN+rVV10 is typically 25 to 35% too narrow, by our tests.", "With spin–orbit coupling a gap in r²SCAN+rVV10 is usually too narrow, so it needn't be nearer the real one than the gap without."], "caution": "The crystal's structure or ground state is in some doubt; see the notes after the results.", "values": {"net_doping_per_cm3": [1e+18, 1e+19, 1e+20, 1e+21], "seebeck_coefficient_microvolt_per_K": {"300 K": [-531, -334, -146, -39], "600 K": [-611, -414, -220, -76], "900 K": [-663, -465, -270, -108]}, "seebeck_coefficient_with_scattering_by_density_of_states_microvolt_per_K": {"300 K": [-499, -303, -122, -17], "600 K": [-576, -378, -186, -37], "900 K": [-619, -421, -225, -57]}, "seebeck_coefficient_by_axis_microvolt_per_K": {"a": {"300 K": [-527, -330, -142, -33], "600 K": [-604, -406, -212, -67], "900 K": [-653, -455, -260, -100]}, "b": {"300 K": [-528, -330, -142, -36], "600 K": [-605, -407, -214, -67], "900 K": [-653, -455, -260, -92]}, "c": {"300 K": [-547, -350, -164, -51], "600 K": [-636, -438, -244, -96], "900 K": [-694, -496, -301, -132]}}, "conductivity_over_relaxation_time_1e18_per_ohm_m_s": {"300 K": [0.031, 0.31, 3.1, 29], "600 K": [0.03, 0.3, 3.0, 29], "900 K": [0.03, 0.3, 3.0, 29]}, "conductivity_over_relaxation_time_by_axis_1e18_per_ohm_m_s": {"a": {"300 K": [0.04, 0.4, 3.9, 33], "600 K": [0.038, 0.38, 3.8, 32], "900 K": [0.036, 0.36, 3.6, 31]}, "b": {"300 K": [0.035, 0.35, 3.4, 29], "600 K": [0.033, 0.33, 3.3, 29], "900 K": [0.032, 0.32, 3.1, 27]}, "c": {"300 K": [0.017, 0.17, 1.8, 26], "600 K": [0.02, 0.2, 2.0, 27], "900 K": [0.022, 0.22, 2.3, 27]}}, "fermi_level_above_the_conduction_band_bottom_eV": {"300 K": [-0.1, -0.04, 0.04, 0.28], "600 K": [-0.25, -0.12, 0.01, 0.27], "900 K": [-0.41, -0.23, -0.04, 0.25]}, "conductivity_mass_in_electron_masses": {"300 K": [0.92, 0.92, 0.92, 0.96], "600 K": [0.93, 0.93, 0.93, 0.97], "900 K": [0.94, 0.94, 0.95, 0.99]}, "seebeck_mass_in_electron_masses": {"300 K": [1.3, 1.3, 1.3, 1.3], "600 K": [1.2, 1.2, 1.2, 1.3], "900 K": [1.2, 1.2, 1.2, 1.3]}, "highest_power_factor_over_relaxation_time_1e10_W_per_m_K2_s": {"300 K": 6.6, "600 K": 17, "900 K": 33}, "doping_at_that_power_factor_per_cm3": {"300 K": 1e+20, "600 K": 3e+20, "900 K": 9e+20}, "seebeck_coefficient_at_that_power_factor_microvolt_per_K": {"300 K": -146, "600 K": -134, "900 K": -116}, "gap_of_these_bands_eV": 3.91}, "structure": {"cell": {"a": 5.985, "b": 11.329, "c": 6.01}, "sites": [["Be", "4a", 0, 0, 0.25], ["I", "8j", 0.224, 0.1186, 0]], "relaxed_in": "r²SCAN+rVV10", "starting_structure": "a measured one from the Crystallography Open Database"}, "ground_state": {"method": "r²SCAN+rVV10", "program": "dft", "energy_above_hull_meV_per_atom": 13, "magnetic_order": "none"}, "notes_on_the_results": {"notes": ["The bands have a gap of 3.91 eV, against a gap of 4.25 eV without spin–orbit coupling.", "Within 0.3 eV of their bottom, the conduction bands have minima at the zone-boundary point k = (0, 1, 0) (one valley) and at Γ (one valley, 0.26 eV higher). Here k is in the reciprocal axes of the conventional cell. Valleys with a barrier of under 15 meV between them count as one.", "The remaining notes are on the crystal's structure and ground state.", "The crystal lies 13 meV per atom above another structure of this formula, a measured one (COD 1526855) in space group I4_1/acd."]}, "run_times": {"this_property": ["r²SCAN single point, 2 runs (6 atoms): 6 s (48 k-points) and 10 s (200 k-points) on 4 vCPUs (AMD EPYC).", "r²SCAN single point with band energies, 3 runs (6 atoms, 48 k-points): from 6 s (bands at 11 k-points) to 11 s (bands at 77 k-points) on 4 vCPUs (AMD EPYC), summing to 24 s.", "r²SCAN+SOC single point with band energies, 3 runs (6 atoms, 48 k-points): from 6 s (bands at 40 k-points) to 12 s (bands at 120 k-points) on 16 vCPUs, summing to 27 s.", "BoltzTraP2, band interpolation and Boltzmann transport (6 atoms, 7 bands, 172 irreducible k-points): 5 s on 4 vCPUs (AMD EPYC).", "BoltzTraP2, band interpolation and search for valleys (6 atoms, 7 bands, 172 irreducible k-points): 2 s on 4 vCPUs (AMD EPYC).", "Together these used 10 vCPU-minutes."]}}